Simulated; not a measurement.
{"formula": "Pd14PtCu", "space_group": "Amm2", "property": "relaxed structure and formation energy", "method": {"name": "r²SCAN", "program": "dft", "known_error": "On alloys and other crystals with few anions or none in our tests, it missed measured formation enthalpies by 0.05 eV per atom and volumes by 1.5% on average. Its competing phases and elements may have used any of our builds. Put on one zero, their energies agreed within 0.13 meV per atom in nine of ten, but about one magnetic run in fifty ended in another state."}, "notes": ["A learned potential took the relaxation's first steps, and DFT finished it. No distortion of lower symmetry was looked for, except any that an order of spins or orbitals brings, so the crystal may be unstable against one.", "The values with spin–orbit coupling rest on a further run, with no atom moved and the spins started along c. All the others leave it out.", "The hull is built from a list of measured and predicted phases of these elements, in the same method. Most of those were relaxed by a learned potential and then loosely by DFT, which in a few left the potential's cell as it was.", "In our tests the cohesive energies of 22 transition metals missed by 0.4 eV per atom on average, and a compound carries its elements' errors in proportion.", "The states at the Fermi level are averaged over about 0.1 eV.", "A label such as Pd1 counts that element's sites, in the structure's order.", "The formation energy is relative to fcc Pd (ferromagnetic in r²SCAN, unlike the real metal; the moments lower that metal by about 10 meV per Pd atom), fcc Pt and fcc Cu.", "Our list of phases has no other structure of this formula, so none was compared.", "The magnetic orders were compared without spin–orbit coupling, which is strong on Pt, and can change which is lowest."], "caution": "Some of these results are doubtful; see the notes after them.", "values": {"formation_energy_eV_per_atom": -0.006, "energy_above_hull_meV_per_atom": 20, "cohesive_energy_eV_per_atom": 4.19, "band_gap_eV": 0.0, "states_at_fermi_level_per_eV_per_atom": 1.19, "unenhanced_sommerfeld_coefficient_mJ_per_K2_per_mol_of_atoms": 2.81, "density_g_per_cm3": 12.25, "volume_Å3_per_atom": 14.82, "magnetic_order": "ferromagnetic", "kind_of_order_is_decided_in_this_method": true, "net_moment_μB_per_formula_unit": 5.78, "formation_energy_with_spin_orbit_eV_per_atom": -0.007, "band_gap_with_spin_orbit_eV": 0.0, "states_at_fermi_level_with_spin_orbit_per_eV_per_atom": 1.26, "dimensions_of_bonding": 3, "is_polar": true, "nearest_neighbours_Å": {"Pd–Cu": 2.73, "Pd–Pd": 2.73, "Pd–Pt": 2.74}, "neighbours": {"Pd1, Pd2 and Pd5": "12 Pd at 2.74 to 2.80 Å [anticuboctahedron]", "Pd3": "11 Pd (6 at 2.75, 2 at 2.76 and 3 at 2.77 Å) and 1 Pt at 2.76 Å [cuboctahedron]", "Pd4": "11 Pd at 2.73 to 2.79 Å and 1 Cu at 2.74 Å [cuboctahedron]", "Pd6": "2 Pt at 2.74 and 2.76 Å, 2 Cu at 2.74 and 2.76 Å and 8 Pd (2 at 2.74, 4 at 2.75 and 2 at 2.76 Å) [anticuboctahedron]", "Pd7": "1 Cu at 2.73 Å, 10 Pd at 2.73 to 2.80 Å and 1 Pt at 2.74 Å [cuboctahedron]", "Pt": "10 Pd (6 at 2.74 and 4 at 2.76 Å) and 2 Cu at 2.75 Å [anticuboctahedron]", "Cu": "10 Pd (4 at 2.73, 4 at 2.74 and 2 at 2.76 Å) and 2 Pt at 2.75 Å [anticuboctahedron]"}, "lowest_mixture_of_other_formulas": [{"formula": "Pd6PtCu", "space_group": "Fm-3m", "share_of_atoms": 0.5, "formation_energy_eV_per_atom": -0.051, "structure_is_from": "OQMD"}, {"formula": "Pd", "share_of_atoms": 0.5}], "energy_above_that_mixture_meV_per_atom": 20}, "structure": {"cell": {"a": 9.052, "b": 5.496, "c": 9.531}, "sites": [["Pd", "2a", 0, 0, 0.0001], ["Pd", "2a", 0, 0, 0.5], ["Pd", "4c", 0.25, 0, 0.167], ["Pd", "4c", 0.2522, 0, 0.668], ["Pd", "4d", 0, 0.2494, 0.7505], ["Pd", "4e", 0.5, 0.2498, 0.0844], ["Pd", "8f", 0.2543, 0.2483, 0.916], ["Pt", "2b", 0.5, 0, 0.3328], ["Cu", "2b", 0.5, 0, 0.8333]], "relaxed_in": "r²SCAN", "before_relaxation": {"source": "a calculated one from the Alexandria database", "space_group": "Amm2", "cell": {"a": 9.172, "b": 5.558, "c": 9.603}, "sites": [["Pd", "2a", 0, 0, 0], ["Pd", "2a", 0, 0, 0.5], ["Pd", "4c", 0.2498, 0, 0.1683], ["Pd", "4c", 0.2521, 0, 0.6689], ["Pd", "4d", 0, 0.2492, 0.7505], ["Pd", "4e", 0.5, 0.2499, 0.0871], ["Pd", "8f", 0.2542, 0.2485, 0.9172], ["Pt", "2b", 0.5, 0, 0.3356], ["Cu", "2b", 0.5, 0, 0.8359]]}}, "notes_on_the_results": {"notes": ["DFT often gives a metal weak moments that the real one lacks, so this one's may not be real."]}, "run_times": {"relaxation_and_ground_state": ["The learned potential PET-MAD, first guess at the structure, which DFT may not use (16 atoms): 9 s on 4 vCPUs (AMD EPYC).", "r²SCAN single point, 2 runs (16 atoms): 31 s (48 k-points, spin-polarised) and 51 s (128 k-points, light settings) on 4 vCPUs (Intel Xeon).", "r²SCAN single point, 14 runs (16 atoms): from 11 s (128 k-points, spin-polarised, light settings) to 2.3 min (1,008 k-points, spin-polarised) on 16 vCPUs, summing to 8.1 min.", "r²SCAN relaxation, 2 runs (16 atoms, 4 steps): 54 s (180 k-points, spin-polarised) and 66 s (1,008 k-points) on 16 vCPUs (Intel Xeon).", "r²SCAN single point with band energies (16 atoms, 1,008 k-points, bands at 188 k-points, spin-polarised): 2.8 min on 16 vCPUs (Intel Xeon).", "r²SCAN single point with density of states (16 atoms, 108 k-points, 864-point k-mesh for the density of states, spin-polarised): 1.8 min on 16 vCPUs (Intel Xeon).", "r²SCAN+SOC single point with density of states (16 atoms, 108 k-points, 864-point k-mesh for the density of states): 4.7 min on 16 vCPUs (Intel Xeon).", "Together these used 5.3 vCPU-hours."]}}